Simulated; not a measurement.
{"formula": "CaTiN2", "space_group": "Pmmn", "property": "surface energy and band edges", "of": {"face": "(0 1 0)", "termination": "CaTiN2, with CaTiN2 at 1.95 Å beneath it as cut"}, "method": {"name": "r²SCAN on a slab, with HSE06 for the band edges that are marked so", "program": "dft", "known_error": "In our tests on ten faces, ionisation energies were on average 0.4 eV off in HSE06 and 0.8 in r²SCAN, and up to 1.1 and 1.7 too low (MgO), and seven faces' affinities 0.3 and 0.4 eV off on average, and up to 0.9 and 1.2; the surface energy is untested."}, "notes": ["The band edges are the crystal's own, and leave out the face's states in the gap.", "The cut breaks 14.6 Ca–N (2.67 Å) and 7.3 Ti–N (2.02 Å) bonds per nm², for the two new faces together.", "The slab is bare and stoichiometric. A learned potential (PET-OMat) chose its cut and starting positions, from which r²SCAN relaxed it, with its middle held. A reconstruction may have been missed."], "caution": "Some of these results are doubtful; see the notes after them.", "values": {"surface_energy_J_per_m2": 1.28, "ionisation_energy_eV": 3.95, "electron_affinity_eV": 2.85, "ionisation_energy_hse06_eV": 4.32, "electron_affinity_hse06_eV": 2.48, "gap_at_face_eV": 0.99, "filled_surface_states_above_valence_top_eV": 0.11, "tensile_surface_stress_averaged_over_directions_N_per_m": 1.3, "outer_atoms_move_out_from_slab_middle_A": {"Ca": -0.3, "Ti": -0.07, "N": {"least": -0.36, "greatest": 0.08}}}, "structure": {"origin_choice": 2, "cell": {"a": 3.633, "b": 3.905, "c": 7.53}, "sites": [["Ca", "2a", 0.25, 0.25, 0.1503], ["Ti", "2a", 0.25, 0.25, 0.5926], ["N", "2a", 0.25, 0.25, 0.8362], ["N", "2b", 0.25, 0.75, 0.5248]], "relaxed_in": "r²SCAN", "starting_structure": "a measured one from the Crystallography Open Database", "slab": {"atoms": 40, "thickness_A": 19.5, "surface_cell": {"a": 3.63, "b": 7.53, "gamma": 90.0}}}, "ground_state": {"method": "r²SCAN", "program": "dft", "energy_above_hull_meV_per_atom": 0, "magnetic_order": "none"}, "notes_on_the_results": {"notes": ["The surface stress isn't converged with thickness: a thinner slab gives 1.1 N/m.", "The remaining notes are on the crystal's structure and ground state.", "At its size, the gap in r²SCAN is typically 20 to 40% too narrow, by our tests, and can be under half the real one."]}, "run_times": {"this_property": ["The learned potential PET-OMat, first guess at the structure, which DFT may not use (8 atoms): 9 s on 4 vCPUs (Intel Xeon).", "The learned potential PET-OMat, screening and relaxations of candidate slabs, 3 runs (at most 128 atoms): from 30 s (1 face) to 4.0 min (14 faces) on 16 vCPUs, summing to 5.1 min.", "r²SCAN relaxation in a fixed cell (16 atoms, 25 k-points, cell with vacuum, 4 steps): 20 s on 4 vCPUs (Intel Xeon Platinum 8488C).", "r²SCAN relaxation in a fixed cell, 5 runs (cell with vacuum): from 11 s (24 atoms, 15 k-points, 5 steps) to 26 s (40 atoms, 15 k-points, 5 steps) on 16 vCPUs, summing to 89 s.", "r²SCAN single point, 10 runs: from 4 s (8 atoms, 126 k-points) to 33 s (24 atoms, 36 k-points, cell with vacuum) on 4 vCPUs, summing to 2.7 min.", "r²SCAN single point, 2 runs (40 atoms, 18 k-points, cell with vacuum): 17 to 27 s each on 16 vCPUs (AMD EPYC).", "r²SCAN single point with band energies, 3 runs (cell with vacuum): from 22 s (24 atoms, 36 k-points, bands at 39 k-points) to 31 s (40 atoms, 18 k-points, bands at 26 k-points) on 16 vCPUs (AMD EPYC), summing to 82 s.", "r²SCAN single point with band energies, 2 runs (8 atoms, bands at 1 k-point): 6 s (128 k-points) and 6 s (64 k-points) on 4 vCPUs (AMD EPYC).", "HSE06 single point with band energies (8 atoms, 128 k-points, bands at 2 k-points): 14 s on 16 vCPUs (Intel Xeon).", "HSE06 single point, 3 runs (cell with vacuum): from 51 s (16 atoms, 16 k-points) to 3.6 min (24 atoms, 8 k-points) on 16 vCPUs (AMD EPYC), summing to 7.1 min.", "Together these used 4.5 vCPU-hours.", "These runs were for 3 cuts of its faces together."]}}